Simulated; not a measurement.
{"formula": "InN", "space_group": "P6_3mc", "property": "a dopant's or impurity's charge states, levels and formation energy", "of": {"defect": "Si on In's site"}, "series": ["Guests on In's site in InN (P6_3mc)", "Si on In's site in different crystals"], "results": {"r²SCAN": {"method": {"name": "r²SCAN supercell at one k-point, searched from several starting structures in PBEsol, corrected for its size, and set against HSE06's band edges, with the energies of the states that are stable or nearly so from a larger supercell of 140 atoms at four k-points", "program": "VASP 6.6.1 for the supercells and the alignment of the band edges, and our DFT code for the host's permittivities, gap in HSE06 and competing phases, with our own scripts for the search, the relaxations and the size correction", "known_error": "As it's run here, 16 levels of single donors were 0.12 eV from measured ones on average, or 39% of their mean depth. It gave no value for 4 more, which may be the harder ones. For impurities of all sorts it missed our pass mark in Ge, since it lacked over a fifth of the levels and it often mistook the change from one guest to another: 29 levels were 24% of the gap off on average, and mostly too high. The tests of the method as it's run here weren't blind: the calculation, and our rules for which values count, were refined after results on those cases had been seen, though nothing was fitted to them. With earlier builds and no larger supercell, a blind test missed our pass mark on 20 donors, whose depths were 0.15 eV from measured ones on average (75% of the mean depth). Formation energies were checked only for 8 interstitial 3d metals in Si, and were 0.43 eV (16%) from measured ones on average, and mostly too low.", "formation_energies": "They are VASP's, all raised by 0.05 eV, which is our DFT code's difference from it on single points at a charge of +1, each with its own elements. That is because VASP's PAW files here are lighter."}, "values": {"host_band_gap_in_HSE06_eV": 0.68, "stable_charges": [1, 0], "further_charges_may_be_stable": true, "transition_levels": [{"charges": "+1/0", "rests_on": "a hydrogen-like model with r²SCAN's band mass", "above_valence_band_eV": 0.67, "below_conduction_band_eV": 0.01, "kind": "shallow donor"}], "formation_energy_with_fermi_level_at_valence_band_top_eV": {"+1": -1.03, "0": -0.36}, "formation_energy_with_fermi_level_in_mid_gap_eV": -0.69, "growth_for_these_energies": {"chemical_potentials_from_elements_at_0_K_eV": {"Si": -2.71, "In": 0.0}, "in_equilibrium_with": ["elemental In", "solid Si₃N₄ from the Materials Project"]}}, "bader_charges": {"method": "Bader's partition of r²SCAN's density in our DFT code, on VASP's structures and spins, in units of e. They are usually much smaller than formal charges.", "by_the_cell's_charge": {"+1": {"guest": 3.1, "atom_that_it_replaces": 1.55, "nearest_neighbours": [{"element": "N", "count": 4, "mean_charge": -1.82, "in_the_perfect_crystal": -1.55}]}}}, "second_code": {"method": "Our DFT code repeated the stable states in r²SCAN as single points on VASP's structures and spins, with its own PAW files and its own energies of the elements. It then searched each for a lower electronic state, with the spin free and the atoms held. The structures, the band edges, any change in a larger supercell and any hydrogen-like estimate are taken from the first calculation, so those aren't checked.", "formation_energy_from_the_elements_in_mid_gap": {"VASP_eV": -3.46, "dft_eV": -3.41, "difference_as_percent": 1.5}, "search_by_charge": {"+1": "It found no state more than 0.05 eV lower."}}}, "HSE06": {"method": {"name": "HSE06 supercell at one k-point, with the atoms relaxed from where r²SCAN left them after a search in PBEsol, and corrected for its size, with r²SCAN's changes of energy in a larger supercell of 140 atoms at four k-points", "program": "Our DFT code, after the semilocal runs in VASP 6.6.1, with our own scripts for the search, the relaxations and the size correction", "known_error": "As it's run here, 19 levels of single donors were 0.10 eV from measured ones on average, or 32% of their mean depth. It gave no value for 1 more, which may be the harder ones. For impurities of all sorts it missed our pass mark in Ge, since it lacked over a fifth of the levels and it often mistook the change from one guest to another: 30 levels were 24% of the gap off on average, and mostly too high. The tests of the method as it's run here weren't blind: the calculation, and our rules for which values count, were refined after results on those cases had been seen, though nothing was fitted to them. With an earlier build of VASP, no larger supercell and the atoms held, a blind test missed our pass mark on 20 donors, whose depths were 0.13 eV from measured ones on average (59% of the mean depth)."}, "values": {"host_band_gap_eV": 0.68, "stable_charges": [1, 0], "further_charges_may_be_stable": true, "transition_levels": [{"charges": "+1/0", "rests_on": "a hydrogen-like model with r²SCAN's band mass", "above_valence_band_eV": 0.68, "below_conduction_band_eV": 0.0, "kind": "shallow donor"}]}}, "DD-RSH-CAM": {"method": {"name": "DD-RSH-CAM supercell at one k-point, with the atoms relaxed from where r²SCAN left them after a search in PBEsol, and corrected for its size, with r²SCAN's changes of energy in a larger supercell of 140 atoms at four k-points", "program": "Our DFT code, after the semilocal runs in VASP 6.6.1, with our own scripts for the search, the relaxations and the size correction", "known_error": "As it's run here, 20 levels of single donors were 0.15 eV from measured ones on average, or 50% of their mean depth, and mostly too deep. For impurities of all sorts it missed our pass mark in Ge, since it lacked over a fifth of the levels and it often mistook the change from one guest to another: 30 levels were 23% of the gap off on average, and mostly too high. The tests of the method as it's run here weren't blind: the calculation, and our rules for which values count, were refined after results on those cases had been seen, though nothing was fitted to them. With an earlier build of VASP, no larger supercell and the atoms held, a blind test missed our pass mark on 17 donors, whose depths were 0.19 eV from measured ones on average (79% of the mean depth)."}, "values": {"host_band_gap_eV": 0.68, "stable_charges": [1, 0], "further_charges_may_be_stable": true, "transition_levels": [{"charges": "+1/0", "rests_on": "a hydrogen-like model with r²SCAN's band mass", "above_valence_band_eV": 0.68, "below_conduction_band_eV": 0.0, "kind": "shallow donor"}]}}}, "agreement": "The functionals r²SCAN, HSE06 and DD-RSH-CAM agree that this defect can turn positive (a donor level), and that it is stable at a charge of +1 and 0. A level counts here however deep it is, and needn't dope the crystal. Further charges may be stable in each. The one level that can be compared is (+1/0): r²SCAN, HSE06 and DD-RSH-CAM make it shallow by the same hydrogen-like model, and differ by 1% of the gap. These results aren't independent: the hybrids start from r²SCAN's structures and spins, or from each other's, and try no other charge, and r²SCAN takes HSE06's band edges.", "formation_energy_from_the_elements_in_mid_gap": {"about": "The guest comes from its element at 0 K, and any atom that it replaces returns to its own, so no compound limits their chemical potentials. The Fermi level is in the middle of HSE06's gap, and each method has its own lowest charge there. The elements have r²SCAN's structures and magnetic orders in each method, but for weak moments and moves worth under 0.05 eV, and any change that r²SCAN found in a larger supercell is added in each. Unless it's noted otherwise, the r²SCAN and rev-vdW-DF2 values are VASP's, shifted by our DFT code's difference from it on single points in r²SCAN. The HSE06 value comes from the same code and supercells as its levels, with no dispersion forces. The rev-vdW-DF2 value comes from single points in VASP on r²SCAN's structures and spins, at each charge within 0.5 eV of the lowest in r²SCAN. HSE06's and rev-vdW-DF2's formation energies haven't been checked against measurements.", "r²SCAN": {"program": "VASP, shifted towards our DFT code", "charge": 1, "energy_eV": -3.41}, "HSE06": {"program": "our DFT code", "charge": 1, "energy_eV": -3.42, "by_charge_with_fermi_level_at_valence_band_top_eV": {"+1": -3.76}}, "rev-vdW-DF2": {"program": "VASP, shifted towards our DFT code", "charge": 1, "energy_eV": -3.61}, "agreement": {"on_the_sign": "they agree", "spread_eV": 0.2, "spread_as_percent_of_the_mean_size": 6}}, "explaining_quantities": {"about": "These are for the first supercell, and the charges that came out stable, except those whose energy is only an estimate. Each functional relaxes from the last one's structure, and stops once it's predicted to gain under 8 meV more (16 in r²SCAN, after its first step), so distances may be a few hundredths of an Å off its own minimum, or still the last one's. One k-point can split bonds that should be equal, by as much as 6% for a soft centre in a narrow gap, and so a splitting of that size doesn't show a real distortion. A guest's move off its site may be false too. Orbitals are Kohn–Sham ones at the supercell's one k-point, which misses the band edges, and count from that functional's own valence-band top with no correction for the cell's charge, so they aren't transition levels. The nearest atoms needn't all be bonded.", "host_band_edges_on_r²SCAN's_structure_with_the_mean_potentials_aligned": {"r²SCAN": {"valence_band_top_eV": 0.0, "conduction_band_bottom_eV": 0.08}, "HSE06": {"valence_band_top_eV": -0.49, "conduction_band_bottom_eV": 0.19}}, "host_static_permittivity_in_HSE06_principal_values": [12.0, 12.0, 13.5], "r²SCAN": {"moments_and_shares": "within VASP's atomic spheres", "nearest_atoms_of_the_replaced_atom_Å": {"N": [2.16, 2.16, 2.16, 2.17]}, "by_charge": {"+1": {"nearest_atoms_Å": {"N": [1.8, 1.81, 1.81, 1.82]}, "guest_off_its_site_Å": 0.02, "largest_move_of_a_host_atom_Å": 0.36, "the_cell's_moment_μB": 0, "highest_filled_orbital": {"eV": -0.17, "percent_on_the_guest": 0}, "lowest_empty_orbital": {"eV": 1.27, "percent_on_the_guest": 0}}}}, "HSE06": {"moments_and_shares": "Hirshfeld's and Voronoi's, in our DFT code", "nearest_atoms_of_the_replaced_atom_Å": {"N": [2.16, 2.16, 2.16, 2.17]}, "by_charge": {"+1": {"nearest_atoms_Å": {"N": [1.81, 1.82, 1.82, 1.82]}, "guest_off_its_site_Å": 0.01, "largest_move_of_a_host_atom_Å": 0.36, "the_cell's_moment_μB": 0, "highest_filled_orbital": {"eV": -0.22, "percent_on_the_guest": 0}, "lowest_empty_orbital": {"eV": 1.89, "percent_on_the_guest": 1}}}}, "DD-RSH-CAM": {"moments_and_shares": "Hirshfeld's and Voronoi's, in our DFT code", "nearest_atoms_of_the_replaced_atom_Å": {"N": [2.16, 2.16, 2.16, 2.17]}, "by_charge": {"+1": {"nearest_atoms_Å": {"N": [1.8, 1.82, 1.82, 1.82]}, "guest_off_its_site_Å": 0.01, "largest_move_of_a_host_atom_Å": 0.36, "the_cell's_moment_μB": 0, "highest_filled_orbital": {"eV": -0.24, "percent_on_the_guest": 0}, "lowest_empty_orbital": {"eV": 2.07, "percent_on_the_guest": 1}}}}}, "structure": {"host": {"relaxed_in": "r²SCAN", "relaxed_by": "our DFT code", "cell": {"a": 3.547, "c": 5.722}, "sites": [["In", "2b", "1/3", "2/3", 0], ["N", "2b", "1/3", "2/3", 0.3794]], "starting_structure": "a measured one from the Crystallography Open Database"}, "defect_in_r²SCAN": {"supercell_vectors_Å": [[10.642, 0.0, 0.0], [5.321, 9.217, 0.0], [0.0, 0.0, 11.444]], "the_16_nearest_atoms_from_the_guest_by_charge_Å": {"+1": [["N", 0.0, -0.01, 1.8], ["N", 1.48, -0.86, -0.59], ["N", 0.0, 1.71, -0.59], ["N", -1.49, -0.86, -0.59], ["In", -0.01, 2.02, 2.76], ["In", 1.75, -1.02, 2.76], ["In", -1.76, -1.02, 2.77], ["In", -0.01, 1.99, -2.83], ["In", 1.72, -1.01, -2.83], ["In", -1.74, -1.01, -2.83], ["In", 1.77, 3.02, -0.01], ["In", -3.51, 0.02, -0.02], ["In", 3.51, 0.02, -0.01], ["In", -1.77, 3.03, -0.02], ["In", -1.74, -3.05, -0.02], ["In", 1.74, -3.05, -0.02]]}}}, "notes": {"on all the methods": ["Charges from +1 to −1 were calculated, in a supercell of 72 atoms whose images lie 10.6 Å apart. There, at one mean-value k-point, away from Γ, VASP relaxed 14 defect structures with PBEsol, and then, with r²SCAN, the best at each charge that the defect held. A relaxation stops, often at its first step in the second functional, once it is predicted to gain under 4 meV more in the first or 8 meV in the second (16 after its first step), and that gain is counted. One that runs out of steps may have up to 50 meV left. The size correction (after Kumagai and Oba) uses a static permittivity of 12.0 to 13.5 by axis, from our DFT code's perturbation theory with HSE06. That permittivity may not be converged. Of the structures in PBEsol, 4 began from random distortions, at a charge of +1. Where PBEsol left other forms near the best there, the lowest few were relaxed in r²SCAN too. That stage found no clearly lower state that is counted.", "At a charge of −1 the extra electrons spread widely from each of the search's usual starting structures that settled in PBEsol, whose conduction band lies too low. So four distorted starting structures were relaxed again at a k-point where that band lies 1.12 eV higher. None gave a settled structure with those electrons localised in the gap. A DX centre isn't ruled out.", "With so narrow a gap in r²SCAN the bands are far from parabolic, so the band mass is rough, and so is a shallow level's depth.", "Only the nearest neighbours are listed, so longer bonds may be left out.", "Every value leaves out spin–orbit coupling.", "The host was relaxed with its symmetry kept. On a coarser k-mesh that both codes took, VASP's gap with the supercell's PAW files differs from our DFT code's in HSE06 by −0.010 eV (−1.4%), and in DD-RSH-CAM by +0.002 eV (+0.3%).", "DD-RSH-CAM's share of exact exchange comes from the electronic permittivity in HSE06, since r²SCAN nearly closes the gap, and wasn't made self-consistent. Fitted to the screening in the random-phase approximation on r²SCAN's bands, its inverse range is 1.35 Å⁻¹.", "The search can still miss a lower structure. In 91 settled defects of a random sample, twelve further random starting structures at each charge that they held lowered the least energy at some Fermi level by over 0.1 eV in 11, in r²SCAN's first supercell. The median of those falls was 0.4 eV (17% of the gap), and the largest 1.9 eV. Counting unstable charges too, 27 of 424 states fell by over 0.1 eV. This record's values include no such further random structures.", "To scale any error here, 0.1 eV is 15% of this crystal's gap in HSE06. The tests and other runs of ours that the methods' notes cite mostly used earlier builds of the programs."], "on r²SCAN": ["Its formation energy is below zero at every Fermi level, so either the crystal takes up this defect in bulk, or a competing phase that would limit it isn't listed.", "Aligned by the mean electrostatic potential, HSE06's valence-band top lies 0.49 eV below r²SCAN's, and its conduction-band bottom 0.11 eV above r²SCAN's, whose gap is 0.08 eV with the supercell's settings. Unless it is said below, a deep level stays put while those edges move, so its depth changes by that edge's shift.", "With r²SCAN, VASP also relaxed the states that are stable or nearly so in a larger supercell, of 140 atoms whose images lie 13.6 Å apart, and corrected them likewise. That changed their energies by −0.17 eV at +1. In that cell they and the perfect crystal were last relaxed with four k-points in place of one, which by itself changed their energies by up to 0.01 eV. The results include those changes, while the structures are the first cell's. Any other charge takes the change of the nearest one that was repeated. Counting from the valence-band top, the first cell alone gave (+1/0) shallow, under 0.01 eV from the conduction-band bottom by a hydrogen-like model. A still larger cell might move the formation energy by up to as much again, either way.", "The level (+1/0) is shallow: no deeper state of its electron was found by a search that began in PBEsol, and a hydrogen-like model with a calculated band mass of 0.062 free-electron masses binds it by under 0.01 eV.", "At a charge of +1, it has 4 N at 1.81 Å, where In had 4 N at 2.16 Å.", "By these energies the crystal can't form from N₂ at 1000 K and 1 bar (−1.03 eV for N), so the growth that needs the least of that gas is taken, whether or not it is the best.", "The chemical potentials rest on energies at 0 K in r²SCAN, by our DFT code, of the elements, the host and any competing phases, each relaxed within its symmetry and searched for lower magnetic states in small cells. Those phases were picked from lists of known and predicted crystals by earlier calculations and learned potentials' estimates, so one may have been missed. Unmeasured cells that seem to be only the host with a little of the guest weren't counted."], "on HSE06": ["Our DFT code then relaxed the perfect cell and two of the defect's structures in HSE06, on the same lattice. The perfect cell's atoms hardly moved. The valence-band top and the gap of 0.68 eV are HSE06's by our DFT code for the crystal's own cell, whose atoms were relaxed likewise, but on a k-mesh and with its symmetry kept. That hardly changed the gap.", "At each structure's end our DFT code searched for a lower electronic state, with the net spin free. The atoms were held in that search, so it can miss a state that is lower only once they have moved. For the states that count it found none more than 0.03 eV lower.", "With r²SCAN, VASP also relaxed the states that are stable or nearly so in a larger supercell, of 140 atoms whose images lie 13.6 Å apart, and corrected them likewise. That changed their energies by −0.17 eV at +1. In that cell they and the perfect crystal were last relaxed with four k-points in place of one, which by itself changed their energies by up to 0.01 eV. HSE06 wasn't run in that cell, and its energies at those charges are given the same changes. Any other charge takes the change of the nearest one that was repeated.", "As the Fermi level rises through the gap, the defect's charge goes from +1 to 0. (+1/0) is shallow: no deeper state of its electron was found, and a hydrogen-like model with a calculated band mass of 0.062 free-electron masses binds it by under 0.01 eV. No negative state was found to be stable in the gap.", "Counting from the valence-band top, the study from r²SCAN's energies, in the same gap, has (+1/0) shallow, under 0.01 eV from the conduction-band bottom by a hydrogen-like model.", "At a charge of +1, it has 4 N at 1.82 Å, where In had 4 N at 2.16 Å.", "In HSE06 some of the charge is in a band at a charge of 0, so that state is left out.", "The defect's own relaxation in HSE06 gained 0.01 eV at +1.", "These further numbers aren't settled. A state at a charge of 0 isn't counted, since some of the charge is in a band. If it is counted, then by HSE06's own states, at +1 and 0, (+1/0) lies 0.99 eV inside the conduction band. The energy of so spread an electron depends on the cell. At its one k-point, the perfect crystal's lowest empty level lies 1.30 eV above the conduction-band bottom, and the electron gains up to 0.12 eV by exchange with itself.", "A shallow level's depth isn't the hybrid's own, since the model takes the mass and permittivity that the study in r²SCAN used."], "on DD-RSH-CAM": ["Our DFT code then relaxed the perfect cell and two of the defect's structures in DD-RSH-CAM, on the same lattice. The perfect cell's atoms hardly moved. The valence-band top and the gap of 0.68 eV are DD-RSH-CAM's by our DFT code for the crystal's own cell, whose atoms were relaxed likewise, but on a k-mesh and with its symmetry kept. That hardly changed the gap. DD-RSH-CAM's share of exact exchange falls from 100% at short range to 14% at long range, which is the inverse of the crystal's electronic permittivity, and is half way between at 0.4 Å.", "At each structure's end our DFT code searched for a lower electronic state, with the net spin free. The atoms were held in that search, so it can miss a state that is lower only once they have moved. For the states that count it found none more than 0.03 eV lower.", "With r²SCAN, VASP also relaxed the states that are stable or nearly so in a larger supercell, of 140 atoms whose images lie 13.6 Å apart, and corrected them likewise. That changed their energies by −0.17 eV at +1. In that cell they and the perfect crystal were last relaxed with four k-points in place of one, which by itself changed their energies by up to 0.01 eV. DD-RSH-CAM wasn't run in that cell, and its energies at those charges are given the same changes. Any other charge takes the change of the nearest one that was repeated.", "As the Fermi level rises through the gap, the defect's charge goes from +1 to 0. (+1/0) is shallow: no deeper state of its electron was found, and a hydrogen-like model with a calculated band mass of 0.062 free-electron masses binds it by under 0.01 eV. No negative state was found to be stable in the gap.", "Counting from the valence-band top, the study from r²SCAN's energies, in HSE06's gap of 0.7 eV, has (+1/0) shallow, under 0.01 eV from the conduction-band bottom by a hydrogen-like model.", "At a charge of +1, it has 4 N at 1.81 Å, where In had 4 N at 2.16 Å.", "In DD-RSH-CAM some of the charge is in a band at a charge of 0, so that state is left out.", "The defect's own relaxation in DD-RSH-CAM gained 0.01 eV at +1.", "These further numbers aren't settled. A state at a charge of 0 isn't counted, since some of the charge is in a band. If it is counted, then by DD-RSH-CAM's own states, at +1 and 0, (+1/0) lies 1.02 eV inside the conduction band. The energy of so spread an electron depends on the cell. At its one k-point, the perfect crystal's lowest empty level lies 1.47 eV above the conduction-band bottom, and the electron gains up to 0.24 eV by exchange with itself.", "A shallow level's depth isn't the hybrid's own, since the model takes the mass and permittivity that the study in r²SCAN used."]}, "run_times": ["HSE06 single point, with a search for lower states, in our DFT code (72 atoms): 283 s on 8 vCPUs (AMD EPYC).", "HSE06 relaxation, with a search for lower states, in our DFT code, 3 runs (72 atoms): 118 to 517 s each on 8 vCPUs (AMD EPYC).", "HSE06 band edges of the host in our DFT code (4 atoms): 7 s on 16 vCPUs (AMD EPYC).", "HSE06 relaxation of the host's own cell in our DFT code (4 atoms): 11 s on 8 vCPUs (AMD EPYC).", "DD-RSH-CAM single point, with a search for lower states, in our DFT code (72 atoms): 389 s on 8 vCPUs (AMD EPYC).", "DD-RSH-CAM relaxation, with a search for lower states, in our DFT code, 3 runs (72 atoms): 257 to 689 s each on 8 vCPUs (AMD EPYC).", "DD-RSH-CAM band edges of the host in our DFT code, 2 runs (4 atoms): 10 to 19 s each on 16 vCPUs (AMD EPYC, Intel Xeon).", "DD-RSH-CAM relaxation of the host's own cell in our DFT code (4 atoms): 12 s on 8 vCPUs (AMD EPYC).", "HSE06 single point of a reference in our DFT code, 2 runs (1 to 2 atoms): 13 to 24 s each on 8 vCPUs (AMD EPYC).", "r²SCAN single point, with a search for lower states, in our DFT code, 2 runs (72 atoms): 39 to 54 s each on 8 vCPUs (AMD EPYC).", "r²SCAN single point of a reference in our DFT code, 2 runs (1 to 2 atoms): 3 to 5 s each on 8 vCPUs (AMD EPYC)."]}